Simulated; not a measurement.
{"formula": "Mg6In2N", "space_group": "Fm-3m", "property": "shifts of the vibrations at Γ with pressure", "method": {"name": "harmonic modes at Γ, from force constants by perturbation theory in r²SCAN, in cells with 2% less and more volume, with the shape and atoms relaxed", "program": "The DFT code, with our own scripts for the modes and their slopes", "known_error": "In our only test on a metal, Sb, the slope was nearly twice the measured one, while in 14 insulators without moments, half of 62 measured slopes, all under 10 cm⁻¹ per GPa, were met within 0.4."}, "notes": ["A Grüneisen parameter is −d ln ν/d ln V, and a slope is that times the frequency over the bulk modulus, both at zero pressure and 0 K.", "In our tests, two codes' Grüneisen parameters differed by up to 0.15 for lines above 170 cm⁻¹, and mostly by up to 0.4 for those from 90 to 150, and none under 90 was compared. For a line near 90 cm⁻¹ that pressure softens fast, they were −5.9 and −4.4.", "In our tests on 20 non-magnetic metals in r²SCAN, 1.5 times the k-points along each axis changed the highest line's Grüneisen parameter by 3% or less in 18, and by 10 and 14% in the other two.", "The k-points can move a metal's low modes far: in our tests a denser mesh raised one by half in one metal, and made a large imaginary one real in another."], "caution": "Some of these results are doubtful; see the notes after them.", "structure": {"cell": {"a": 8.832}, "sites": [["Mg", "24e", 0.244, 0, 0], ["In", "8c", 0.25, 0.25, 0.25], ["N", "4a", 0, 0, 0]], "relaxed_in": "r²SCAN", "starting_structure": "a calculated one from the Alexandria database"}, "values": {"highest_mode_slope_cm-1_per_GPa": 9.9, "highest_mode_gruneisen_parameter": 1.23, "least_gruneisen_parameter_of_modes_from_50_cm-1": 1.2, "modes": [{"frequency_cm-1": 90, "symmetry": "T2g", "allowed_in": "Raman", "gruneisen_parameter": 1.2, "slope_cm-1_per_GPa": 2.0, "kinetic_energy_and_motion": "In 97%"}, {"frequency_cm-1": 123, "symmetry": "T1g", "allowed_in": "neither Raman nor infrared", "gruneisen_parameter": 1.8, "slope_cm-1_per_GPa": 4.0, "kinetic_energy_and_motion": "Mg 100%; turns Mg₆N groups"}, {"frequency_cm-1": 145, "symmetry": "T1u", "allowed_in": "infrared", "gruneisen_parameter": 1.5, "slope_cm-1_per_GPa": 4.0, "kinetic_energy_and_motion": "Mg 55%, In 40%; shifts Mg₆N groups"}, {"frequency_cm-1": 196, "symmetry": "T2u", "allowed_in": "neither Raman nor infrared", "gruneisen_parameter": 1.52, "slope_cm-1_per_GPa": 5.4, "kinetic_energy_and_motion": "Mg 100%; bends Mg₆N groups"}, {"frequency_cm-1": 220, "symmetry": "Eg", "allowed_in": "Raman", "gruneisen_parameter": 1.45, "slope_cm-1_per_GPa": 5.8, "kinetic_energy_and_motion": "Mg 100%; stretches Mg–N antisymmetrically"}, {"frequency_cm-1": 261, "symmetry": "T2g", "allowed_in": "Raman", "gruneisen_parameter": 1.5, "slope_cm-1_per_GPa": 7.1, "kinetic_energy_and_motion": "Mg 97%; bends Mg₆N groups"}, {"frequency_cm-1": 272, "symmetry": "T1u", "allowed_in": "infrared", "gruneisen_parameter": 1.2, "slope_cm-1_per_GPa": 5.9, "kinetic_energy_and_motion": "Mg 90%; bends Mg₆N groups"}, {"frequency_cm-1": 352, "symmetry": "A1g", "allowed_in": "Raman", "gruneisen_parameter": 1.26, "slope_cm-1_per_GPa": 8.1, "kinetic_energy_and_motion": "Mg 100%; stretches Mg–N symmetrically"}, {"frequency_cm-1": 441, "symmetry": "T1u", "allowed_in": "infrared", "gruneisen_parameter": 1.23, "slope_cm-1_per_GPa": 9.9, "kinetic_energy_and_motion": "N 82%, Mg 18%; stretches Mg–N antisymmetrically"}], "bulk_modulus_GPa": 55}, "ground_state": {"method": "r²SCAN", "program": "dft", "energy_above_hull_meV_per_atom": 38, "magnetic_order": "none"}, "notes_on_the_results": {"notes": ["If it's really a metal, free electrons largely hide the infrared lines.", "A separate calculation of its harmonic spectrum, by frozen waves, found no imaginary mode at its own wavevectors."]}, "run_times": {"this_property": ["r²SCAN relaxation in a fixed cell, 3 runs (9 atoms, 8×8×8 k-mesh): from 9 s (2 steps) to 11 s (3 steps) on 16 vCPUs (Intel Xeon), summing to 30 s.", "r²SCAN DFPT Γ-point phonons with their ground state, 3 runs (9 atoms, 8×8×8 k-mesh): 3.9 to 4.9 min each on 16 vCPUs (Intel Xeon), summing to 13 min.", "Together these used 3.7 vCPU-hours."]}}